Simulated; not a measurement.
{"formula": "Ce(OH)2Cl", "space_group": "P2_1/m", "property": "refractive index and optical absorption", "method": {"name": "r²SCAN+U by independent particles, moved to HSE06's gap, without excitons, local fields, phonons or spin–orbit coupling", "program": "dft", "known_error": "We have no test on magnets, and in our tests on 54 other crystals with direct gaps over 1.2 eV, it missed the refractive index measured below the gap by 3% on average."}, "notes": ["Spin–orbit coupling, which is left out, splits a partly filled f shell, and may change the gap and this spectrum markedly.", "The onsets share the error of HSE06's gap. We have no test on such magnets, and in our tests on 44 magnetic insulators of 3d metals HSE06 missed the measured gap by 0.7 eV on average.", "Coordinates of k are in the reciprocal axes of the conventional cell.", "The remaining notes are on the crystal's structure and ground state.", "In our tests on UO₂, CeO₂ and CeF₃, the gap in r²SCAN+U was about 1 to 3 eV too narrow (against the measured gaps in Chen and Kaltsoyannis, J. Phys. Chem. C 126, 11426, 2022; Lukens et al., Chemical Science, 2023; and Itoh et al., Journal of Luminescence, 2009).", "r²SCAN+U can choose the wrong magnetic order, or give one to a crystal that really has none."], "caution": "Some of these results are doubtful; see the notes after them.", "structure": {"cell": {"a": 6.321, "b": 3.945, "c": 6.857, "beta": 113.14}, "sites": [["Ce", "2e", 0.1909, 0.25, 0.3696], ["O", "2e", 0.0715, 0.25, 0.6659], ["O", "2e", 0.6012, 0.25, 0.4163], ["H", "2e", 0.1926, 0.25, 0.8064], ["H", "2e", 0.6103, 0.25, 0.2789], ["Cl", "2e", 0.7459, 0.25, 0.9435]], "relaxed_in": "r²SCAN+U (U = 1 eV on Ce)", "starting_structure": "a calculated one, made by putting other elements into a structure from the Materials Project or the Crystallography Open Database and relaxing it with the learned potential PET-OMat"}, "values": {"refractive_index_at_long_wavelengths": 1.76, "electronic_permittivity": 3.08, "refractive_index_at_589_nm": 1.77, "refractive_index_at_589_nm_by_polarisation": {"nearly perpendicular to the bc plane": 1.75, "along b": 1.78, "at 6° from c": 1.79}, "birefringence_at_long_wavelengths": 0.03, "birefringence_at_589_nm": 0.031, "abbe_number": 61, "onset_of_direct_absorption_at_1_per_μm_eV": 4.39, "onset_above_band_gap_eV": 0.09, "onset_of_direct_absorption_at_10_per_μm_eV": 7.32, "direct_absorption_at_589_nm_per_μm": 0, "efficiency_of_an_ideal_solar_cell_0.5_μm_thick_by_direct_absorption_percent": 0.0}, "ground_state": {"method": "r²SCAN+U", "program": "dft", "energy_above_hull_meV_per_atom": 0, "magnetic_order": "ferromagnetic", "kind_of_order_is_decided_in_this_method": false}, "notes_on_the_results": {"notes": ["Every transition is moved up by 2.41 eV, which makes the least direct gap 4.33 eV, as in HSE06. The band gap in HSE06 is 4.31 eV, and without phonons nothing is absorbed between the two. The spectrum's run in the DFT code moved the transitions up by 1.95 eV, and our own script moved them from there to HSE06's direct gap, keeping their dipoles and finding the change in ε₁ by the Kramers–Kronig relation.", "The transition across r²SCAN+U's least direct gap, at a point near k = (0.26, 0, −0.51), is forbidden or nearly so: its Kane energy 2|p|²/m is under 0.01 eV. No transition at that point up to 3.0 eV higher has a mean Kane energy of 1 eV.", "The polarisations' onsets lie close together: their spread, from where one reaches 1 per μm to where all do, is 0.04 eV.", "Up to 11 eV, the mean ε₂, smoothed by 0.1 eV, has a peak of 5.9 at 10.8 eV.", "The mean indices, the absorption, its onsets and the efficiency are from n and k averaged over the three principal polarisations, whose permittivities are the eigenvalues of the complex tensor. The electronic permittivity is the mean of those eigenvalues in the static limit, and so needn't be the mean index squared.", "The shift exceeds the gap that it corrects, so the strength of the absorption near the edge is uncertain. Where that absorption is strong, the index is uncertain too, even at long wavelengths. In a magnet one shift for all transitions is crude, and those within an ion's own shell, which colour many such crystals, are missing. r²SCAN+U misplaces the f levels of Ce, so the transitions from or to them are unreliable.", "The remaining notes are on the crystal's structure and ground state.", "The magnetic order is undecided, since the lowest states are too close to rank with confidence.", "The gap depends on the order: in r²SCAN+U and on the same k-points, another state, with opposed spins and no net moment, has a gap that is 0.08 eV wider."]}, "run_times": {"this_property": ["HSE06 single point with band energies, 2 runs (12 atoms, 48 k-points, bands at 7 k-points, spin-polarised): 5.0 to 20 min each on 16 vCPUs (Intel Xeon).", "PBEsol+U single point (12 atoms, 16 k-points, spin-polarised): 12 s on 4 vCPUs (Intel Xeon).", "PBEsol+U single point (12 atoms, 16 k-points, spin-polarised): 11 s on 16 vCPUs (Intel Xeon).", "PBEsol+U search for the lowest filling of the orbitals (12 atoms, 16 k-points, spin-polarised, light settings): 50 s on 4 vCPUs (Intel Xeon).", "r²SCAN+U single point with independent-particle optics, 2 runs (12 atoms, 240 k-points, spin-polarised): 47 s (1 k-point for the optics, 42 empty bands) and 2.7 min (59 empty bands, k·p interpolation between the k-points) on 16 vCPUs.", "Together these used 7.7 vCPU-hours.", "Of these, the runs added for a hybrid functional (methods run: HSE06, PBEsol+U) used 6.8 vCPU-hours.", "Of these, the runs added for an absorption spectrum (methods run: r²SCAN+U) used 56 vCPU-minutes.", "A calculation may also rest on runs that weren't added for it."]}}